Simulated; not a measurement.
{"formula": "NbRu2Zn", "space_group": "P4/mmm", "property": "Mössbauer parameters", "of": {"nucleus": "99Ru"}, "method": {"name": "r²SCAN", "program": "dft", "known_error": "In our tests its isomer shifts missed 11 measured ones by 0.06 mm/s on average, of a range of 1.9."}, "notes": ["The parameters are for atoms at rest. Velocities are for the γ ray of 89.4 keV. The coupling is eQVzz, for the excited level's tabulated quadrupole moment Q of +231 mb (Stone, IAEA, INDC(NDS)-0833, 2021).", "The isomer shift is against Ru metal, from the density at the nucleus by a straight line that is fitted to the measured shifts of 11 sites. Four of those are complex ions, which we calculated in salts of our own choice. We haven't compared this nucleus's calculated couplings with measured ones."], "values": {"sites": {"Ru": {"isomer_shift_mm_per_s": -0.26, "quadrupole_coupling_mm_per_s": -0.59, "Vzz_1e21_V_per_m2": -7.65, "asymmetry": 0.11, "Vzz_axis": "at right angles to c"}}}, "structure": {"cell": {"a": 4.246, "c": 3.205}, "sites": [["Nb", "1a", 0, 0, 0], ["Ru", "2e", 0, 0.5, 0.5], ["Zn", "1c", 0.5, 0.5, 0]], "relaxed_in": "r²SCAN", "starting_structure": "a calculated one from the Open Quantum Materials Database"}, "ground_state": {"method": "r²SCAN", "program": "dft", "energy_above_hull_meV_per_atom": 48, "magnetic_order": "none"}, "notes_on_the_results": {"notes": ["By Löwdin's projections, Ru's d orbitals hold 7.54 electrons, and dxy + dx²−y² − (dxz + dyz)/2 − dz² is −0.19, with z along the axis of Vzz. These counts move charge from anions to cations, so they compare only between sites with like neighbours, and to about 0.03 electron. A positive imbalance makes Vzz more positive, but uneven p orbitals, which aren't counted, often outweigh it.", "The remaining notes are on the crystal's structure and ground state.", "The crystal lies 48 meV per atom above another structure of this formula, one from the Materials Project in space group Fm-3m."]}, "run_times": {"this_property": ["r²SCAN single point with electric field gradients (4 atoms, 16,900 k-points): 27 s on 16 vCPUs (Intel Xeon).", "r²SCAN single point with electric field gradients (4 atoms, 6,664 k-points): 12 s on 4 vCPUs (AMD EPYC).", "r²SCAN single point (4 atoms, 3,630 k-points): 12 s on 4 vCPUs (AMD EPYC).", "Together these used 8.8 vCPU-minutes."]}}